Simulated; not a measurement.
{"formula": "Hg3HfO2F6", "space_group": "R-3m", "property": "orbital make-up of the electronic states", "method": {"name": "r²SCAN+rVV10, with Löwdin's projections of the states", "program": "our DFT code", "known_error": "In our tests on 61 crystals, our DFT code and VASP agreed within 0.05 eV on a centre and 1 point on a share nine times in ten, but another choice of orbitals often changes a share by 10 to 60% of itself, and typically moves a centre by 0.1 eV, or by 0.3 for an early metal's d and 0.7 for a metal's p."}, "notes": ["Our DFT code projects the states on free atoms' orbitals, made orthogonal by Löwdin's method, and our own script averages over energy, so counts and shares are approximate.", "A shell's centre is the mean energy of the middle 80% of its filled states, over all its element's atoms, and its marks are the means around their 10% and 90% points. Its count includes its share of the bonds, so a formally empty shell has one too.", "What a shell has below the lowest energy that is counted, as in the 2s bands of N, O and F, is left out, so its count can be short.", "Energies are from the valence-band top, and states are counted down to −12 eV, or −17 for Hg 5d. A shell may have gaps between its marks, so its centre is a mean and needn't be a level. Weight in a distant band can pull a mark far out, and the centre too.", "The shares of the highest filled and the lowest empty state are means over any states that are degenerate with them. Those within 0.3 eV can differ, since a flatter band nearby can outweigh that state.", "These states are calculated without spin–orbit coupling, which would split Hf 5d and Hg 5d.", "The remaining notes are on the crystal's structure and ground state.", "The gap of a halide in r²SCAN+rVV10 is typically 25 to 35% too narrow, by our tests."], "caution": "Some of these results are doubtful; see the notes after them.", "structure": {"cell": {"a": 7.277, "c": 11.59}, "sites": [["Hg", "9d", 0.5, 0, 0.5], ["Hf", "3b", 0, 0, 0.5], ["O", "6c", 0, 0, 0.1777], ["F", "18h", 0.1288, 0.8712, 0.6001]], "relaxed_in": "r²SCAN+rVV10", "starting_structure": "a calculated one, made by putting other elements into a structure from the Materials Project or the Crystallography Open Database and relaxing it with the learned potential PET-OMat"}, "values": {"filled_shells": {"Hg 5d": {"electrons_per_atom": 9.8, "centre_eV": -4.9, "lower_mark_eV": -6.2, "upper_mark_eV": -2.7}, "Hf 5d": {"electrons_per_atom": 1.5, "centre_eV": -5.25, "lower_mark_eV": -6.0, "upper_mark_eV": -3.6}, "O 2p": {"electrons_per_atom": 5.1, "centre_eV": -2.31, "lower_mark_eV": -6.5, "upper_mark_eV": -0.3}, "F 2p": {"electrons_per_atom": 5.6, "centre_eV": -4.14, "lower_mark_eV": -5.8, "upper_mark_eV": -2.8}}, "shares_within_0.3_eV_of_the_valence_band_top_percent": {"O 2p": 84, "Hg 5d": 13, "F 2p": 1, "the rest": 2}, "shares_within_0.3_eV_of_the_conduction_band_bottom_percent": {"Hg 5d": 6, "O 2p": 4, "F 2p": 3, "the rest": 87}, "shares_of_the_highest_filled_state_percent": {"O 2p": 82, "Hg 5d": 14, "F 2p": 1, "the rest": 3}, "shares_of_the_lowest_empty_state_percent": {"Hg 5d": 6, "O 2p": 2, "F 2p": 2, "the rest": 90}}, "ground_state": {"method": "r²SCAN+rVV10", "program": "our DFT code", "energy_above_hull_meV_per_atom": 16, "magnetic_order": "none"}, "notes_on_the_results": {"notes": ["The rest of the states lies in shells that aren't named, such as most elements' outer s, or in no orbital, as between the atoms. At the conduction-band bottom it is so large that the named shells are a poor description. Most metals' empty p shells aren't projected on, so their neighbours' counts and shares take in part of that weight.", "The remaining notes are on the crystal's structure and ground state.", "The crystal lies 16 meV per atom above another structure of this formula, one built by analogy with a form of Hg₃TiO₂F₆, in space group P-3m1."]}, "run_times": {"this_property": ["Our DFT code, r²SCAN+rVV10 single point with density of states (12 atoms, 5×5×5 k-mesh, 10×10×10 k-mesh for the density of states): 28 s on 16 vCPUs (Intel Xeon)."]}}